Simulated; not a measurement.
{"formula": "Ba3LaNb2O9", "space_group": "P-3m1", "property": "magnetic ordering temperature, exchange couplings and magnons", "method": {"name": "r²SCAN linear response, with a classical Monte Carlo", "program": "The DFT code and UppASD 6.0.2", "known_error": "Our tests had too few crystals with such spins to give its error, but a weak ferromagnet's temperature can be over ten times too high."}, "notes": ["These values belong to the calculated collinear order, which may well not be the real one, and another order would have others.", "The spins are turned slightly, with all the electrons free to relax, and the energy is mapped on E = −Σ J e·e over pairs of unit vectors, so a positive J favours parallel spins.", "The response is on a k-mesh of 525 points, with 162 empty bands and a smearing of 0.1 eV.", "The model leaves out anisotropy, which can hold a collinear order against a small gain.", "The Curie–Weiss temperature is much rougher than an ordering temperature, and can have the wrong sign where couplings compete.", "A coupling's neighbours are the number of such pairs that an atom of its first site has, on average.", "The remaining notes are on the crystal's structure and ground state.", "Without a U, r²SCAN can turn an insulating oxide or halide with moments into a metal.", "r²SCAN can give a metal moments that are too large, or that the real one lacks, and can choose the wrong order."], "caution": "Some of these results are doubtful; see the notes after them.", "values": {"curie_temperature_K": null, "mean_field_temperature_K": null, "curie_weiss_temperature_K": 17, "model_keeps_the_order": false, "magnon_bandwidth_meV": null, "mean_spins_with_what_they_induce_μB": {"Nb": 0.12}, "chief_couplings": [{"pair": "Nb–Nb", "distance_Å": 4.21, "neighbours": 3, "J_meV": 1.57}, {"pair": "Nb–Nb", "distance_Å": 5.98, "neighbours": 6, "J_meV": 0.12}, {"pair": "Nb–Nb", "distance_Å": 6.2, "neighbours": 3, "J_meV": 0.11}, {"pair": "Nb–Nb", "distance_Å": 7.31, "neighbours": 3, "J_meV": -0.22}, {"pair": "Nb–Nb", "distance_Å": 8.62, "neighbours": 3, "J_meV": -0.08}, {"pair": "Nb–Nb", "distance_Å": 9.63, "neighbours": 12, "J_meV": -0.05}, {"pair": "Nb–Nb", "distance_Å": 12.82, "neighbours": 6, "J_meV": -0.11}, {"pair": "Nb–Nb", "distance_Å": 12.82, "neighbours": 6, "J_meV": 0.02}]}, "structure": {"cell": {"a": 5.983, "c": 7.55}, "sites": [["Ba", "1a", 0, 0, 0], ["Ba", "2d", "1/3", "2/3", 0.3076], ["La", "1b", 0, 0, 0.5], ["Nb", "2d", "1/3", "2/3", 0.8409], ["O", "3e", 0.5, 0, 0], ["O", "6i", 0.1772, 0.8228, 0.6954]], "relaxed_in": "r²SCAN", "starting_structure": "a calculated one from the Alexandria database"}, "ground_state": {"method": "r²SCAN", "program": "dft", "energy_above_hull_meV_per_atom": 34, "magnetic_order": "ferromagnetic", "kind_of_order_is_decided_in_this_method": false}, "notes_on_the_results": {"notes": ["No d or f shell in it has a moment of over 0.25 μB, so the model takes the atoms with the largest moments for its spins. Such moments needn't act as rigid spins, so its temperatures may be far off.", "An oxide or a halide without a gap is often a false metal, whose couplings can be far from the real crystal's.", "In this calculation it is a metal.", "All of one atom's couplings add up to: Nb +4.36 meV. The model fades them out between 7 and 14 Å, and each sum is of the faded ones, though the chief couplings are given whole.", "Cooled in UppASD, the model ends in another collinear order, 0.29 meV per spin below this order. That gain is 11.9% of the cooled state's energy. In that state the Nb–Nb pairs at 6.20 Å that are parallel in this order have a mean cosine of −1.00, and the Nb–Nb pairs at 9.63 Å that are parallel in this order have a mean cosine of −1.00.", "In a classical Monte Carlo (UppASD) the cooled state orders at 10 K, against 19 K in mean field. Since that state isn't the collinear order that was calculated, neither of its temperatures is given as a value. Couplings from small turns may not hold so far from the calculated order, so they suggest only that turning some spins would lower it. Moments this small change their size as they turn, which the model leaves out, so the temperatures may be wrong by a factor of two or more.", "The remaining notes are on the crystal's structure and ground state.", "The magnetic order is undecided, since the lowest states are too close to rank with confidence.", "The ground state's Fermi level lies about 0.4 eV above a gap of about 3.2 eV, with 1 electron between them for every 15 atoms."]}, "run_times": {"this_property": ["r²SCAN single point (15 atoms, 100 k-points, spin-polarised, light settings): 15 s on 4 vCPUs (Intel Xeon).", "r²SCAN single point with exchange couplings (15 atoms, 525 k-points, spin-polarised): 16 min on 16 vCPUs (AMD EPYC).", "UppASD, classical Heisenberg Monte Carlo temperature scan with the model's ground state (2 spins and 95 couplings per cell, supercells of some thousands of spins): 34 s on 16 vCPUs (AMD EPYC).", "Together these used 4.5 vCPU-hours."]}}